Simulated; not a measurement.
{"formula": "RbNa3Ag2Sb2", "space_group": "Pm", "property": "electric field gradients and quadrupole couplings", "method": {"name": "r²SCAN+rVV10", "program": "dft", "known_error": "In our tests on 74 crystals, 83 quadrupole couplings of various elements lay typically 10% from the measured ones, and within 25% four times in five, though small ones can be far off."}, "notes": ["The gradients are for atoms at rest. Vzz is the tensor's principal value of largest size. A coupling is the size of eQVzz/h, for the isotope's tabulated quadrupole moment Q (Stone, IAEA, INDC(NDS)-0833, 2021). A site's number counts its element's sites in the structure's order.", "Spin–orbit coupling is left out, which can move the gradients at and beside Sb. In our tests it moved some heavy elements' by next to nothing, and Bi's in Bi₂Se₃ by over half.", "The remaining notes are on the crystal's structure and ground state.", "Without spin–orbit coupling, a narrow gap in r²SCAN+rVV10 of a compound of Sb, Te, Hg or Tl can be too wide as well as too narrow."], "values": {"sites": {"Rb": {"Vzz_1e21_V_per_m2": -3.38, "asymmetry": 0.28, "isotope": "87Rb", "quadrupole_coupling_size_MHz": 10.9, "highest_NQR_line_MHz": 5.53}, "Na1": {"Vzz_1e21_V_per_m2": 0.49, "asymmetry": 0.8, "isotope": "23Na", "quadrupole_coupling_size_MHz": 1.23, "highest_NQR_line_MHz": 0.679}, "Na2": {"Vzz_1e21_V_per_m2": 0.37, "asymmetry": 0.36, "isotope": "23Na", "quadrupole_coupling_size_MHz": 0.93, "highest_NQR_line_MHz": 0.475}, "Na3": {"Vzz_1e21_V_per_m2": 0.53, "asymmetry": 0.59, "isotope": "23Na", "quadrupole_coupling_size_MHz": 1.32, "highest_NQR_line_MHz": 0.699}, "Ag": {"Vzz_1e21_V_per_m2": -17.8, "asymmetry": 0.36}, "Sb1": {"Vzz_1e21_V_per_m2": -13.5, "asymmetry": 0.07, "Vzz_axis": "at 72° to its shortest bond (to Ag)", "isotope": "121Sb", "quadrupole_coupling_size_MHz": 177, "highest_NQR_line_MHz": 53.1}, "Sb2": {"Vzz_1e21_V_per_m2": 12.1, "asymmetry": 0.04, "Vzz_axis": "at 34° to its shortest bond (to Ag)", "isotope": "121Sb", "quadrupole_coupling_size_MHz": 158, "highest_NQR_line_MHz": 47.5}}}, "structure": {"cell": {"a": 5.911, "b": 5.776, "c": 6.896, "beta": 101.52}, "sites": [["Rb", "1a", 0, 0, 0], ["Na", "1a", 0.3812, 0, 0.6644], ["Na", "1b", 0.1094, 0.5, 0.3595], ["Na", "1b", 0.7534, 0.5, 0.676], ["Ag", "2c", 0.5636, 0.2531, 0.19], ["Sb", "1a", 0.8316, 0, 0.4757], ["Sb", "1b", 0.3186, 0.5, 0.8865]], "relaxed_in": "r²SCAN+rVV10", "starting_structure": "a calculated one from the Open Quantum Materials Database"}, "ground_state": {"method": "r²SCAN+rVV10", "program": "dft", "energy_above_hull_meV_per_atom": 40, "magnetic_order": "none"}, "notes_on_the_results": {"notes": ["By Löwdin's projections, Sb1's p orbital along the axis of Vzz holds 1.61 electrons, and the two across it 1.45 each on average; Sb2's p orbital along the axis of Vzz holds 1.39 electrons, and the two across it 1.55 each on average. These counts move charge from anions to cations, so they compare only between sites with like neighbours, and to about 0.03 electron. In our tests an imbalance of under 0.2 electron followed the gradient poorly."]}, "run_times": {"this_property": ["r²SCAN+rVV10 single point with electric field gradients (8 atoms, 168 k-points): 39 s on 4 vCPUs (Intel Xeon).", "r²SCAN+rVV10 single point (8 atoms, 168 k-points): 61 s on 4 vCPUs (Intel Xeon).", "Together these used 6.7 vCPU-minutes."]}}